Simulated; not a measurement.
{"formula": "Ba2EuReO6", "space_group": "I4/m", "property": "relaxed structure and formation energy", "method": {"name": "r²SCAN", "program": "dft", "known_error": "On oxides and halides in our tests, it missed measured formation enthalpies by 0.07 eV per atom and volumes by 1% on average. Its competing phases and elements may have used any of our builds. Put on one zero, their energies agreed within 0.13 meV per atom in nine of ten, but about one magnetic run in fifty ended in another state."}, "notes": ["A learned potential took the relaxation's first steps, and DFT finished it. No distortion of lower symmetry was looked for, except any that an order of spins or orbitals brings, so the crystal may be unstable against one.", "The values with spin–orbit coupling rest on a further run, with no atom moved and the spins started along c. All the others leave it out.", "The hull is built from a list of measured and predicted phases of these elements, in the same method. Most of those were relaxed by a learned potential and then loosely by DFT, which in a few left the potential's cell as it was.", "In our tests the cohesive energies of 22 transition metals missed by 0.4 eV per atom on average, and a compound carries its elements' errors in proportion.", "The states at the Fermi level are averaged over about 0.1 eV.", "A label such as O1 counts that element's sites, in the structure's order.", "r²SCAN can make the volume of a compound of divalent Eu 5% too small. It also binds trivalent Eu too weakly, by about 0.6 eV for each Eu atom beyond its usual error, in our test against measurement.", "The magnetic orders were compared without spin–orbit coupling, which is strong on Re, and can change which is lowest.", "r²SCAN can give a metal moments that are too large, or that the real one lacks, and can choose the wrong order."], "caution": "Some of these results are doubtful; see the notes after them.", "structure": {"cell": {"a": 5.99, "c": 8.535}, "sites": [["Ba", "4d", 0, 0.5, 0.25], ["Eu", "2a", 0, 0, 0], ["Re", "2b", 0, 0, 0.5], ["O", "4e", 0, 0, 0.2726], ["O", "8h", 0.2407, 0.3058, 0]], "relaxed_in": "r²SCAN", "before_relaxation": {"source": "a calculated one from the Open Quantum Materials Database", "space_group": "P-1", "cell": {"a": 5.972, "b": 5.975, "c": 5.996, "alpha": 60.46, "beta": 60.74, "gamma": 60.22}, "sites": [["Ba", "2i", 0.2485, 0.2501, 0.2542], ["Eu", "1a", 0, 0, 0], ["Re", "1h", 0.5, 0.5, 0.5], ["O", "2i", 0.2429, 0.3042, 0.704], ["O", "2i", 0.2531, 0.7637, 0.6885], ["O", "2i", 0.3269, 0.7202, 0.2226]]}}, "values": {"formation_energy_eV_per_atom": -2.76, "energy_above_hull_meV_per_atom": 0, "cohesive_energy_eV_per_atom": 5.84, "band_gap_eV": 0.0, "states_at_fermi_level_per_eV_per_atom": 0.48, "unenhanced_sommerfeld_coefficient_mJ_per_K2_per_mol_of_atoms": 1.14, "density_g_per_cm3": 7.69, "volume_Å3_per_atom": 15.31, "magnetic_order": "ferromagnetic", "kind_of_order_is_decided_in_this_method": true, "net_moment_μB_per_formula_unit": 8.0, "formation_energy_with_spin_orbit_eV_per_atom": -2.761, "band_gap_with_spin_orbit_eV": 0.0, "states_at_fermi_level_with_spin_orbit_per_eV_per_atom": 0.5, "dimensions_of_bonding": 3, "is_polar": false, "nearest_neighbours_Å": {"Re–O": 1.94, "Eu–O": 2.33, "Ba–O": 2.83}, "neighbours": {"Ba": "12 O (4 at 2.83, 4 at 3.00 and 4 at 3.21 Å) [BaO₁₂ cuboctahedron]", "Eu": "6 O at 2.33 Å [EuO₆ octahedron]", "Re": "6 O at 1.94 Å [ReO₆ octahedron]", "O1": "1 Re at 1.94 Å, 1 Eu at 2.33 Å and 4 Ba at 3.00 Å", "O2": "1 Re at 1.94 Å, 1 Eu at 2.33 Å and 4 Ba (2 at 2.83 and 2 at 3.21 Å)"}, "shortest_distances_of_other_pairs_Å": {"Ba–Eu": 3.68, "Ba–Re": 3.68}, "lowest_mixture_of_other_formulas": [{"formula": "Ba11Re4O24", "space_group": "I4_1/a", "share_of_atoms": 0.709, "formation_energy_eV_per_atom": -2.668, "structure_is_by_analogy": true}, {"formula": "Eu3O4", "space_group": "Pnma", "share_of_atoms": 0.167, "formation_energy_eV_per_atom": -3.175, "structure_is_from": "the Materials Project"}, {"formula": "Eu5Re2O12", "space_group": "C2/m", "share_of_atoms": 0.108, "formation_energy_eV_per_atom": -2.766, "structure_is_by_analogy": true}, {"formula": "Re", "share_of_atoms": 0.016}], "energy_above_that_mixture_meV_per_atom": -39}, "notes_on_the_results": {"notes": ["The crystal's relaxation began in space group P-1 with 10 atoms in the primitive cell, and ended within 0.03 Å of the higher symmetry of space group I4/m.", "Through its 12 O, Ba shares faces with 6 Ba, 4 Eu and 4 Re, and corners with 12 Ba. Through its 6 O, Eu shares faces with 8 Ba, and corners with 6 Re. Through its 6 O, Re shares faces with 8 Ba, and corners with 6 Eu.", "The formation energy is relative to bcc Ba, distorted bcc Eu (antiferromagnetic in r²SCAN), hcp Re and O₂ molecules.", "Another structure of this formula, one built by analogy with a form of Ba₂LuReO₆, in space group C2/m, is level with the crystal, and has nearly the same volume.", "Another structure of this formula, one from the Materials Project in space group Fm-3m, lies 3 meV per atom above the crystal, which counts as a tie, and has nearly the same volume.", "The relaxed crystal is itself among the listed phases, one built by analogy with a form of Ba₂CaReO₆.", "Its Eu has a moment of about 6 μB, which marks it as trivalent, or nearly so. The real trivalent ion has no moment in its ground state, since its orbital moment, which is left out here, cancels its spin. r²SCAN also puts its one empty majority-spin 4f level at or just above the Fermi level, which closes any real gap or makes it far too narrow.", "It has no gap, as the valence and conduction bands overlap, by at least 0.28 eV. r²SCAN puts europium's filled 4f states too high, which often closes a gap, and then makes its magnetic order unreliable. In that functional the crystal's electrons nearly fill whole bands, so the real one may well be a semiconductor."]}, "run_times": {"relaxation_and_ground_state": ["The learned potential PET-OMat, first guess at the structure, which DFT may not use (10 atoms): 12 s on 4 vCPUs (AMD EPYC).", "r²SCAN single point (10 atoms, 4×4×4 k-mesh, spin-polarised): 26 s on 4 vCPUs (Intel Xeon).", "r²SCAN single point, 9 runs (spin-polarised, light settings): from 13 s (10 atoms, 224 k-points) to 59 s (40 atoms, 56 k-points) on 16 vCPUs, summing to 4.0 min.", "r²SCAN relaxation, 4 runs (spin-polarised): from 40 s (10 atoms, 6×6×6 k-mesh, 12 steps) to 3.5 min (20 atoms, 140 k-points, 10 steps) on 16 vCPUs, summing to 7.2 min.", "r²SCAN single point with band energies, 2 runs (10 atoms, 576 k-points, spin-polarised): 55 s (bands at 83 k-points) and 69 s (bands at 722 k-points) on 16 vCPUs (Intel Xeon).", "r²SCAN single point with density of states (10 atoms, 5×5×5 k-mesh, 10×10×10 k-mesh for the density of states, spin-polarised): 31 s on 16 vCPUs (Intel Xeon).", "r²SCAN+SOC single point with density of states (10 atoms, 5×5×5 k-mesh, 10×10×10 k-mesh for the density of states): 2.8 min on 16 vCPUs (Intel Xeon).", "Together these used 4.5 vCPU-hours."]}}